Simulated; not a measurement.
{"formula": "La6RhP2S3", "space_group": "C2/m", "property": "plasma frequency and Fermi velocity", "method": {"name": "r²SCAN+rVV10", "program": "The DFT code and BoltzTraP2 26.3.1", "known_error": "In our tests on 28 metals, its plasma frequencies missed the measured ones by 13% in the median and were mostly too high, most of all in the magnets Fe and FeSn, at 1.7 and 2.6 times the measured."}, "notes": ["BoltzTraP2 interpolated the bands from 1453 irreducible k-points. The sums over the Fermi surface are at 300 K, without spin–orbit coupling. The plasma frequency is Drude's, unscreened. All electrons are taken to have one mean free path λ, which isn't calculated. Correlations that make electrons heavier are left out."], "values": {"plasma_frequency_eV": 2.09, "rms_fermi_velocity_1e5_m_per_s": 3.22, "resistivity_times_mean_free_path_1e-16_ohm_m2": 40.1, "lowest_plasma_frequency_eV": 1.33, "highest_plasma_frequency_eV": 2.68, "resistivity_times_mean_free_path_along_best_axis_1e-16_ohm_m2": 24.1, "resistivity_times_mean_free_path_along_worst_axis_1e-16_ohm_m2": 93.2}, "structure": {"cell": {"a": 18.284, "b": 4.187, "c": 8.483, "beta": 103.28}, "sites": [["La", "4i", 0.1624, 0, 0.0858], ["La", "4i", 0.1685, 0, 0.5815], ["La", "4i", 0.4993, 0, 0.7543], ["Rh", "2a", 0, 0, 0], ["P", "4i", 0.3341, 0, 0.6651], ["S", "2c", 0, 0, 0.5], ["S", "4i", 0.3311, 0, 0.1658]], "relaxed_in": "r²SCAN+rVV10", "starting_structure": "a calculated one from the Alexandria database"}, "ground_state": {"method": "r²SCAN+rVV10", "program": "dft", "energy_above_hull_meV_per_atom": 56, "magnetic_order": "none"}, "notes_on_the_results": {"notes": ["The plasma frequency is 2.68 eV along b, 2.05 at 5° from c and 1.33 at 5° from the normal to the bc plane, with a root mean square of 2.09. On their own k-mesh, these sums have 0.43 states per eV and atom at the Fermi level.", "The resistivity times λ is 24.1 × 10⁻¹⁶ Ω m² along b, 44.1 at 5° from c and 93.2 at 5° from the normal to the bc plane, with a harmonic mean of 40.1."]}, "run_times": {"this_property": ["r²SCAN+rVV10 single point with band energies, 7 runs (12 atoms, 160 k-points): from 17 s (bands at 80 k-points) to 69 s (bands at 1,453 k-points) on 16 vCPUs (AMD EPYC), summing to 3.9 min.", "BoltzTraP2, band interpolation and Boltzmann transport, 4 runs (12 atoms, 4 bands): from 3 s (80 irreducible k-points) to 14 s (1,453 irreducible k-points) on 4 vCPUs (AMD EPYC), summing to 24 s.", "Together these used 63 vCPU-minutes."]}}